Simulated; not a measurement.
{"formula": "Y8IrS3", "space_group": "P6_3mc", "property": "electric field gradients and quadrupole couplings", "method": {"name": "r²SCAN+rVV10", "program": "dft", "known_error": "In our tests on 74 crystals, none a known magnet or with a U, 83 quadrupole couplings lay typically 10% from the measured ones, but small ones can be far off, and in four salts with nearly degenerate d orbitals Fe's Mössbauer splittings were mostly 1.6 to 3 times too large."}, "notes": ["Spin–orbit coupling is left out, which can move the gradients at and beside Ir. In our tests it moved some heavy elements' by next to nothing, and Bi's in Bi₂Se₃ by over half.", "The gradients are those of the magnetic state, whose order, uneven filling of the orbitals or slight distortion can give a site a gradient or an asymmetry that the structure's symmetry forbids.", "The remaining notes are on the crystal's structure and ground state.", "r²SCAN+rVV10 can give a metal moments that are too large, or that the real one lacks, and can choose the wrong order."], "caution": "Some of these results are doubtful; see the notes after them.", "structure": {"cell": {"a": 7.626, "c": 12.822}, "sites": [["Y", "2a", 0, 0, 0], ["Y", "2b", "1/3", "2/3", 0.2365], ["Y", "6c", 0.1618, 0.8382, 0.7437], ["Y", "6c", 0.4994, 0.5006, 0.503], ["Ir", "2b", "1/3", "2/3", 0.629], ["S", "6c", 0.1691, 0.8309, 0.3711]], "relaxed_in": "r²SCAN+rVV10", "starting_structure": "a calculated one from the Alexandria database"}, "values": {"sites": null}, "ground_state": {"method": "r²SCAN+rVV10", "program": "dft", "energy_above_hull_meV_per_atom": 89, "magnetic_order": "ferromagnetic"}, "notes_on_the_results": {"notes": ["The gradients are for atoms at rest. Vzz is the tensor's principal value of largest size, in 10²¹ V/m², and η its asymmetry. C_Q is the size of eQVzz/h, for ¹⁹¹Ir, which has spin 3/2 and Q = +816 mb (Stone, IAEA, INDC(NDS)-0833, 2021). A site's number counts its element's sites in the structure's order. None is given as a value, since a gradient at Ir didn't settle.", "The gradient at Ir didn't settle, since its Vzz of about +4.61 changes by 3.43 on a coarser mesh of k-points.", "Vzz at other sites: Y1 −2.58, Y2 −2.17, Y3 −6.95, Y4 −2.86, S +1.80. Vzz at Y1 and Y2 is unsure, since it changes much with the k-points.", "At another element's site that isn't called unsure, a coarser mesh of k-points may change the gradient by up to a quarter, or by 0.04 × 10²¹ V/m² where it is small."]}, "run_times": {"this_property": ["r²SCAN+rVV10 single point with electric field gradients, 2 runs (24 atoms, spin-polarised, 800 eV cutoff): 20 min (196 k-points) and 31 min (405 k-points) on 16 vCPUs (Intel Xeon)."]}}